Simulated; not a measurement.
{"formula": "TaIrTe4", "space_group": "Cm", "property": "one free layer's structure and bands, and the energy to peel it off the crystal", "method": {"name": "r²SCAN+rVV10, with HSE06 for the gap that is marked so", "program": "dft", "known_error": "In our tests its exfoliation energies lay within the wide scatter of measurements for three crystals and 35% under the one measurement for a fourth, the gaps of 11 monolayers were on average a fifth narrower than tunnelling spectra give on a substrate (which itself narrows them), and the ionisation energies of three dichalcogenides were within 0.15 eV of the usual values on a substrate, so that with the narrow gaps their affinities came out 0.4 to 0.6 eV too large, while wide-gap BN's ionisation energy was 1.5 eV too small. Those tests were all without HSE06."}, "notes": ["X lies along the layer's a, and Y along its b.", "The layer is polar, so its ionisation energies and affinities are for its lower face and then its upper one, by the heights in its structure.", "The layer's other figures leave out spin–orbit coupling.", "The shortest contact between the crystal's layers is Te–Te.", "The layer was relaxed with about 14 Å of vacuum between its images, keeping its symmetry, and wasn't tested for distortions or unstable vibrations. Its cell is converged to about 0.3% by its stress, with any steps made between relaxations in fixed cells.", "The space group and the ground state are the bulk crystal's, as are the sizes of the errors in the later notes, though their warnings about the method hold for the layer too."], "caution": "Some of these results are doubtful; see the notes after them.", "values": {"exfoliation_energy_meV_per_Å2": 23.0, "exfoliation_energy_meV_per_atom": 92, "layer_band_gap_eV": 0.17, "layer_gap_is_direct": false, "layer_least_direct_gap_eV": 0.38, "layer_valence_top_at": "Γ", "layer_conduction_bottom_at": "Y", "layer_band_gap_hse06_eV": 0.41, "layer_band_gap_with_spin_orbit_eV": 0.0, "layer_ionisation_energy_eV": [4.64, 4.66], "layer_electron_affinity_eV": [4.47, 4.49], "layer_step_in_vacuum_level_eV": 0.02, "layer_magnetic_order": "none", "layer_thickness_between_outermost_nuclei_Å": 3.87, "layer_strain_when_freed_percent": {"least": -0.3, "greatest": -0.1}, "layer_spacing_in_the_crystal_Å": 6.74, "shortest_contact_between_layers_Å": 3.89}, "structure": {"free_layer": {"layer_group_in_its_standard_setting": "pm11", "cell": {"a": 3.807, "b": 6.245, "gamma": 90.0}, "columns": ["element", "x", "y", "height_Å"], "atoms": [["Ir", 0.0, 0.0514, 0.109], ["Ta", 0.5, 0.6698, -0.043], ["Te", 0.0, 0.7678, -1.933], ["Te", 0.5, 0.2531, -1.286], ["Te", 0.0, 0.4298, 1.474], ["Te", 0.5, 0.9474, 1.933]], "relaxed_in": "r²SCAN+rVV10"}, "bulk_crystal": {"cell": {"a": 13.897, "b": 3.819, "c": 6.25, "beta": 103.97}, "sites": [["Ir", "2a", 0, 0, 0], ["Ta", "2a", 0.489, 0, 0.6137], ["Te", "2a", 0.0995, 0, 0.4322], ["Te", "2a", 0.3974, 0, 0.1462], ["Te", "2a", 0.6358, 0, 0.971], ["Te", "2a", 0.8486, 0, 0.6346]], "relaxed_in": "r²SCAN+rVV10", "starting_structure": "a calculated one from the Alexandria database"}}, "ground_state": {"method": "r²SCAN+rVV10", "program": "dft", "energy_above_hull_meV_per_atom": 9, "magnetic_order": "none"}, "notes_on_the_results": {"notes": ["Where the edges lie is less sure than the gap, since other valleys may come close.", "In HSE06, by the DFT code, at the same positions and without spin–orbit coupling or a dipole correction, the layer's gap is 0.41 eV, indirect by 0.23 eV. The crystal's gap in HSE06 is zero.", "In the DFT code's r²SCAN+rVV10, with no dipole correction, the layer's gap is none, or under 0.05 eV, with spin–orbit coupling and 0.17 eV without. The coupling may have inverted the bands, which wasn't tested.", "The remaining notes are on the crystal's structure and ground state.", "The crystal lies 9 meV per atom above another structure of this formula, one from the Materials Project in space group Pmn2_1."]}, "run_times": {"this_property": ["r²SCAN+rVV10 single point, 11 runs (6 atoms): from 18 s (135 k-points, spin-polarised, cell with vacuum) to 42 s (1,350 k-points) on 16 vCPUs (AMD EPYC), summing to 6.0 min.", "r²SCAN+rVV10 single point, 3 runs (6 atoms): from 11 s (30 k-points) to 27 s (135 k-points, cell with vacuum) on 4 vCPUs (AMD EPYC), summing to 51 s.", "r²SCAN+rVV10 relaxation in a fixed cell, 4 runs (6 atoms, 135 k-points, cell with vacuum): from 14 s (5 steps) to 16 s (4 steps) on 16 vCPUs (AMD EPYC), summing to 61 s.", "r²SCAN+rVV10 single point with band energies, 2 runs (6 atoms, 40 k-points, bands at 100 k-points, cell with vacuum): 10 to 13 s each on 16 vCPUs (AMD EPYC).", "r²SCAN+rVV10 single point with band energies, 2 runs (6 atoms, 40 k-points, bands at 26 k-points, cell with vacuum): 27 to 30 s each on 4 vCPUs (AMD EPYC).", "HSE06 single point with band energies, 4 runs (6 atoms, 50 k-points): from 28 s (bands at 2 k-points) to 37 s (bands at 12 k-points) on 32 vCPUs (AMD EPYC), summing to 2.2 min.", "HSE06 single point with band energies (6 atoms, 135 k-points, bands at 3 k-points): 31 s on 16 vCPUs (AMD EPYC).", "HSE06 single point (6 atoms, 50 k-points): 20 s on 32 vCPUs (AMD EPYC).", "HSE06 single point (6 atoms, 135 k-points): 20 s on 16 vCPUs (AMD EPYC).", "r²SCAN+rVV10+SOC single point with band energies (6 atoms, 30 k-points, bands at 13 k-points): 13 s on 16 vCPUs (AMD EPYC).", "Together these used 3.8 vCPU-hours."]}}